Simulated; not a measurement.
{"formula": "RhGa", "space_group": "Pm-3m", "property": "relaxed structure and ground state", "method": {"name": "revPBE+D3", "program": "dft", "in_general": "The crystal is relaxed with density functional theory in a plane-wave PAW code, using revPBE+D3, with spin. That is revPBE, a GGA functional, with the D3(BJ) correction for dispersion forces. DFT starts from a learned potential's guess (PET-MAD or PET-OMat) where that lies near the starting structure, and from the starting structure too where the guess goes far. A few collinear magnetic orders are tried wherever a moment survives, and the relaxation keeps the starting symmetry unless such an order lowers it. All this is at 0 K, for perfectly ordered crystals, without zero-point energy, spin–orbit coupling or a Hubbard U."}, "structure": {"cell": {"a": 2.987}, "sites": [["Rh", "1a", 0, 0, 0], ["Ga", "1b", 0.5, 0.5, 0.5]], "relaxed_in": "revPBE+D3", "starting_structure": "a measured one from the Crystallography Open Database", "before_relaxation": {"space_group": "Pm-3m", "cell": {"a": 3.003}, "sites": [["Rh", "1a", 0, 0, 0], ["Ga", "1b", 0.5, 0.5, 0.5]]}}, "values": {"volume_Å3_per_atom": 13.33, "density_g_per_cm3": 10.75, "formation_energy_eV_per_atom": -0.766, "band_gap_eV": 0.0, "magnetic_order": "none"}, "measured": ["Measured at an unlisted temperature: a = 3.003 Å (Schulz et al., Journal of Phase Equilibria, 1991; COD 1540930). The relaxed volume is 1.6% smaller."], "notes_on_the_results": {"notes": ["Relaxed RhGa: space group Pm-3m, 2 atoms in the primitive cell, 13.33 Å³ per atom, 10.75 g/cm³", "Neighbours: Rh has 8 Ga at 2.59 Å and 6 Rh at 2.99 Å. Ga has 8 Rh at 2.59 Å and 6 Ga at 2.99 Å.", "Formation energy: −0.766 eV per atom, from fcc Rh (space group Fm-3m) and α-Ga (space group Cmce).", "Magnetism: no moments. No lower state came from starting with parallel spins.", "Band gap (revPBE+D3): none, so it is a metal. The density of states at the Fermi level, averaged over about 0.1 eV, is 0.31 per eV per atom."]}, "run_times": {"this_calculation": ["revPBE+D3 single point, 4 runs (2 atoms): from 3 s (2,048 k-points, light settings) to 5 s (2,048 k-points, spin-polarised, light settings) on 4 vCPUs, summing to 17 s.", "revPBE+D3 relaxation, 2 runs (2 atoms): 5 s (3,456 k-points, 5 steps) and 9 s (8,788 k-points, 4 steps) on 4 vCPUs.", "revPBE+D3 single point with band energies (2 atoms, 1,458 k-points, bands at 288 k-points): 5 s on 4 vCPUs (Intel Xeon).", "s-dftd3, D3 dispersion energies at several volumes (2 atoms): 1 s on 4 vCPUs (Intel Xeon).", "Together these used 2.5 vCPU-minutes."]}}